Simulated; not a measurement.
{"formula": "Ir", "space_group": "Fm-3m", "property": "sound speeds, the Debye temperature, and rough estimates of the thermal conductivity", "method": {"name": "Christoffel's equation for sound, starting from the crystal as relaxed in BEEF-vdW", "program": "VASP 6.6.1", "run_in": "BEEF-vdW", "by_quantity": ["Debye temperature, longitudinal speed of sound, transverse speed of sound: BEEF-vdW, from the elastic constants"], "in_general": "The elastic constants, from strained cells in the ground state's own method, give the speeds and the Debye temperature. Cahill's model gives the conductivity of a glass, and Slack's formula a rough one for the crystal, with no scattering calculated and the anharmonicity guessed from Poisson's ratio. In our test on 51 measured crystals, with r²SCAN's elastic constants, Slack's was typically off by a factor of 2.6, either way. The ground state's own program gives the stresses. Our own scripts fit the elastic constants to them, and apply the published formulas."}, "structure": {"cell": {"a": 3.883}, "sites": [["Ir", "4a", 0, 0, 0]], "relaxed_in": "BEEF-vdW", "starting_structure": "a measured one from the Crystallography Open Database"}, "values": {"longitudinal_sound_speed_of_a_polycrystal_in_km/s": 5.28, "shear_sound_speed_of_a_polycrystal_in_km/s": 3.12, "Debye_mean_of_the_sound_speeds_in_km/s": 3.44, "highest_sound_speed_in_any_direction_in_km/s": 5.48, "lowest_sound_speed_in_any_direction_in_km/s": 2.78, "acoustic_impedance_of_a_polycrystal_in_MRayl": 115.1, "Debye_temperature_from_the_elastic_constants_in_K": 419, "least_lattice_thermal_conductivity_at_300_K_by_Cahill's_model_in_W/(m_K)": 0.95, "lattice_thermal_conductivity_at_300_K_by_Slack's_formula_in_W/(m_K)": null}, "notes_on_the_results": {"notes": ["Sound, from the elastic constants by VASP's BEEF-vdW: in a polycrystal 5.28 km/s lengthwise and 3.12 in shear, from a bulk modulus of 325 GPa, a shear modulus of 212 GPa and a density of 21.81 g/cm³. Its acoustic impedance is 115.1 MRayl.", "The three waves' speeds in km/s are 5.02, 3.37 and 3.37 along a. Over all directions they range from 2.78 to 5.48.", "Debye temperature: 419 K, from a mean speed of 3.44 km/s, which is over the single crystal's directions and weights the slowest waves most.", "Cahill's model gives 0.95 W/(m K) at 300 K for the conductivity that its lattice would have as a glass, which is roughly the least that it could have.", "In BEEF-vdW it is a metal, whose electrons carry and scatter heat, so Slack's estimate is left out."]}, "run_times": {"this_calculation": ["The learned potential PET-OMat, finite-difference Hessian to precondition DFT's relaxation, 2 runs (1 atom): 1 s each on 4 vCPUs (AMD EPYC).", "VASP, BEEF-vdW relaxation in a fixed cell for the elastic constants, 2 runs (1 atom, 30×30×30 k-mesh, 1 step): 86 s to 2.1 min each on 16 vCPUs (AMD EPYC).", "Together these used 57 vCPU-minutes."]}}